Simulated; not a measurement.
{"material": "amorphous As₃₁Ge₅Se₆₄", "family": "selector and phase-change alloys", "design": {"base": "Se", "second": "As", "second_percent": 31, "third": "Ge", "third_percent": 5, "fourth": null, "fourth_percent": 0}, "nominal_atomic_percent": {"As": 31.0, "Ge": 5.0, "Se": 64.0}, "method": "One cell of this glass, which learned potentials quenched from the melt and DFT then relaxed. One cell's values scatter about the glass's. The melts were cooled under a load, which was chosen to bring six trial glasses near their measured densities. So fast a quench leaves more disorder than a real glass has, and the composition may really crystallise or unmix. VASP then calculated the cells in r²SCAN+rVV10 at one k-point, without spin. A cell counts as relaxed if no force is over 0.15 eV/Å. A learned potential proposes how the ions follow a strain or a field, and directions in which it slides are pinned. That can leave one cell's modulus a fifth too high. The moduli are Voigt's averages, an upper bound. Neighbours are counted within 0.4 Å of the sum of their covalent radii but not across four-membered rings, and their means are over the atoms. The mean bond length averages each kind of bond's median. The formation energy is from the elements' crystals and molecules, whose runs had their own cutoff and k-meshes, with no correction. The electrons' responses are plain r²SCAN's. The spectrum is of independent electrons on a finer mesh, with the empty bands raised by HSE06's shift. Tauc's line is fitted where α is 100,000 to 400,000 per cm. The index is at 1550 nm, from that spectrum alone. The index leaves out the defects' absorption, below the Tauc gap or under 0.25 eV in r²SCAN. A nearly gapless cell's index can be a fifth from the others'.", "check_against_measurements": {"summary": "Against measurements on chalcogenide films and glasses, this method's mean error, and its root-mean-square error in a change, were: density 3% low and 4% (32 cases, and 1 with no value); Young's modulus 14% low and 20% (32 cases); index 7% high and 11% (18 cases); dielectric constant κ 4% high and 24% (8 cases, and 2 with no value); Tauc gap 22% low and 29% (27 cases). Over amorphous materials of all sorts, they were 1% high and 2% for 50 bond lengths, and 1% high and 13% for 53 coordination numbers. Between like materials the Tauc gap did no better than predicting no change. There were too few cases to judge dielectric constant κ. No formation energy or thermal conductivity was compared.", "properties": {"density": {"bar": "met", "least_change_taken_as_resolved": "10%"}, "Young's modulus": {"bar": "missed, with an error in a change of 20%, against a bar of 13% and 44% for predicting no change", "least_change_taken_as_resolved": "22%"}, "refractive index": {"bar": "missed, with an error in a change of 11%, against a bar of 3.5% and 22% for predicting no change", "least_change_taken_as_resolved": "13%"}, "mean bond length": {"bar": "missed, with an error in a change of 2.7% among films, against a bar of 2% and 22% for predicting no change", "least_change_taken_as_resolved": "4%"}, "mean coordination number": {"bar": "missed, with an error in a change of 13% (15% among films), against a bar of 10% and 69% for predicting no change", "least_change_taken_as_resolved": "17%"}}, "failed": {"Tauc gap, between like materials": "an error in a change of 29%, against a bar of 9% and 24% for predicting no change"}}, "atoms_in_the_cell": {"As": 32, "Ge": 5, "Se": 66}, "density_g_per_cm3": 4.317, "youngs_modulus_gpa": 14.952, "mean_coordination": 2.427, "mean_bond_length_angstrom": 2.411, "formation_energy_ev_per_atom": -0.059, "bulk_modulus_gpa": 12.323, "shear_modulus_gpa": 5.761, "failures": [], "structure_from_the_learned_potential": {"cubic_cell_side_angstrom": 14.537, "positions_angstrom": {"As": [[7.556, 8.748, 10.246], [7.898, 2.163, 0.381], [4.177, 9.012, 9.141], [8.85, 7.227, 7.045], [14.079, 7.109, 13.694], [4.74, 6.022, 11.851], [0.469, 1.158, 10.215], [10.817, 6.469, 13.677], [12.148, 2.747, 12.237], [7.697, 7.239, 12.234], [13.2, 1.733, 14.253], [1.678, 8.382, 5.636], [7.276, 3.558, 11.982], [9.203, 12.861, 1.891], [14.421, 9.449, 2.592], [10.737, 13.792, 4.678], [12.074, 11.534, 9.484], [8.808, 4.981, 2.752], [6.219, 12.16, 0.716], [2.034, 0.079, 4.299], [5.964, 0.109, 6.559], [3.912, 12.519, 8.154], [0.283, 5.72, 2.322], [4.475, 9.07, 0.948], [0.721, 12.378, 0.922], [9.185, 14.403, 7.893], [2.406, 8.359, 12.19], [9.139, 0.436, 11.543], [7.887, 8.886, 3.681], [14.036, 11.14, 6.952], [0.235, 11.21, 11.816], [11.411, 4.547, 6.457]], "Ge": [[2.286, 3.919, 5.13], [1.871, 0.32, 13.382], [2.612, 2.377, 1.752], [0.137, 1.958, 6.931], [10.67, 1.998, 2.401]], "Se": [[8.275, 12.914, 14.207], [11.207, 0.634, 0.521], [0.675, 9.105, 10.706], [9.671, 8.424, 12.958], [0.745, 1.205, 2.555], [14.347, 3.222, 11.34], [8.354, 1.527, 2.679], [2.624, 6.362, 10.794], [1.809, 2.308, 8.565], [11.24, 10.61, 3.556], [2.881, 13.209, 0.225], [8.791, 9.333, 5.873], [7.618, 4.556, 0.663], [1.601, 11.17, 2.872], [0.327, 14.323, 5.943], [12.683, 4.35, 8.514], [14.507, 3.661, 5.279], [12.581, 12.535, 3.762], [11.107, 6.902, 6.241], [6.614, 4.261, 5.25], [5.886, 7.679, 4.23], [11.47, 0.763, 11.014], [2.406, 2.57, 13.963], [12.385, 11.015, 11.825], [2.613, 0.37, 11.152], [8.665, 5.343, 11.094], [4.333, 9.672, 11.456], [13.957, 8.687, 4.826], [7.868, 2.036, 10.231], [5.049, 3.789, 11.058], [12.568, 6.394, 11.98], [11.761, 1.415, 4.409], [11.287, 13.51, 7.023], [9.428, 3.831, 7.61], [4.526, 9.396, 3.379], [3.743, 5.746, 14.089], [6.649, 9.844, 0.274], [3.164, 5.379, 6.806], [1.489, 7.747, 1.891], [10.267, 10.755, 1.416], [9.301, 7.299, 2.396], [12.279, 7.772, 0.621], [14.083, 14.321, 13.166], [5.312, 6.814, 0.908], [7.085, 12.397, 2.962], [3.447, 1.846, 5.27], [12.601, 2.034, 8.091], [6.013, 7.396, 9.008], [4.775, 1.611, 2.438], [5.559, 10.76, 8.228], [8.939, 13.16, 9.973], [14.216, 12.547, 8.966], [1.795, 10.4, 6.997], [11.091, 4.323, 2.153], [1.046, 6.732, 7.176], [5.231, 14.462, 8.83], [7.787, 13.026, 6.536], [8.458, 2.894, 5.693], [2.589, 4.669, 2.776], [4.323, 13.007, 5.812], [14.523, 4.902, 0.11], [5.689, 1.222, 0.273], [5.294, 3.753, 7.108], [12.707, 9.552, 8.215], [9.628, 8.131, 9.154], [0.551, 10.379, 14.085]]}}, "structure_relaxed_by_dft": {"cubic_cell_side_angstrom": 14.529, "positions_angstrom": {"As": [[7.56, 8.728, 10.209], [7.824, 2.192, 0.365], [4.195, 9.074, 9.209], [8.864, 7.235, 6.987], [14.152, 7.105, 13.687], [4.72, 5.934, 11.876], [0.391, 1.145, 10.229], [10.862, 6.624, 13.721], [12.082, 2.732, 12.245], [7.697, 7.189, 12.189], [13.157, 1.748, 14.287], [1.636, 8.316, 5.637], [7.279, 3.539, 11.955], [9.215, 12.934, 1.935], [14.443, 9.54, 2.572], [10.762, 13.638, 4.678], [12.134, 11.431, 9.557], [8.772, 4.994, 2.775], [6.174, 12.06, 0.979], [2.004, 0.096, 4.27], [6.021, 0.055, 6.268], [3.895, 12.601, 7.992], [0.296, 5.799, 2.487], [4.459, 9.035, 0.981], [0.837, 12.371, 0.899], [9.225, 14.362, 7.904], [2.443, 8.302, 12.204], [9.13, 0.396, 11.58], [7.939, 8.881, 3.64], [14.13, 11.14, 6.98], [0.328, 11.217, 11.831], [11.391, 4.504, 6.454]], "Ge": [[2.227, 3.917, 5.205], [1.845, 0.397, 13.373], [2.526, 2.437, 1.756], [0.038, 1.888, 6.877], [10.598, 1.973, 2.438]], "Se": [[8.074, 12.994, 14.328], [11.161, 0.646, 0.531], [0.846, 9.168, 10.638], [9.678, 8.462, 12.79], [0.684, 1.231, 2.533], [14.255, 3.238, 11.303], [8.272, 1.563, 2.659], [2.621, 6.309, 10.786], [1.747, 2.161, 8.499], [11.298, 10.549, 3.41], [2.948, 13.317, 0.191], [8.873, 9.353, 5.806], [7.665, 4.598, 0.626], [1.699, 11.198, 2.875], [0.224, 14.266, 5.838], [12.634, 4.283, 8.538], [14.426, 3.619, 5.248], [12.656, 12.438, 3.78], [11.105, 6.866, 6.182], [6.629, 4.327, 5.17], [5.967, 7.62, 4.189], [11.477, 0.707, 11.06], [2.319, 2.657, 13.955], [12.472, 10.925, 11.891], [2.583, 0.435, 11.14], [8.585, 5.309, 10.95], [4.465, 9.516, 11.582], [13.933, 8.782, 4.787], [7.838, 1.951, 10.251], [5.035, 3.71, 11.055], [12.602, 6.312, 12.025], [11.605, 1.354, 4.479], [11.305, 13.401, 7.04], [9.396, 3.851, 7.618], [4.54, 9.338, 3.422], [3.725, 5.678, 14.119], [6.664, 9.794, 0.364], [3.102, 5.427, 6.831], [1.454, 7.789, 1.826], [10.309, 10.878, 1.295], [9.356, 7.284, 2.376], [12.356, 8.094, 0.43], [14.057, 14.33, 13.193], [5.291, 6.779, 0.923], [7.22, 12.33, 3.157], [3.399, 1.853, 5.365], [12.522, 1.971, 8.088], [5.991, 7.458, 8.902], [4.689, 1.664, 2.458], [5.563, 10.894, 8.404], [8.963, 13.134, 9.997], [14.239, 12.536, 9.01], [1.915, 10.363, 6.943], [11.047, 4.298, 2.226], [0.895, 6.737, 7.2], [5.182, 0.08, 8.517], [7.849, 12.978, 6.536], [8.341, 2.851, 5.785], [2.575, 4.699, 2.846], [4.424, 12.854, 5.632], [14.308, 4.948, 0.334], [5.579, 1.305, 0.288], [5.205, 3.845, 6.979], [12.833, 9.513, 8.198], [9.631, 8.086, 9.115], [0.818, 10.351, 14.062]]}}, "run_times": ["melt and quench on a learned NEP in LAMMPS, and an anneal on PET-MAD-S 1.6, 6 runs (97 to 103 atoms): 1,521 to 1,635 s each on 4 vCPUs (AMD EPYC).", "r²SCAN+rVV10 relaxation in VASP, 6 runs (97 to 103 atoms): 594 to 3,934 s each on 16 vCPUs (AMD EPYC).", "r²SCAN response to a field in VASP, 4 runs (97 to 103 atoms): 2,036 to 3,321 s each on 16 vCPUs (AMD EPYC).", "r²SCAN+rVV10 force constants in VASP, 4 runs (97 to 103 atoms): 518 to 1,012 s each on 16 vCPUs (AMD EPYC).", "r²SCAN+rVV10 elastic constants in VASP, 6 runs (97 to 103 atoms): 723 to 3,141 s each on 16 vCPUs (AMD EPYC, Intel Xeon).", "HSE06 levels in VASP, 4 runs (97 to 103 atoms): 224 to 320 s each on 16 vCPUs (AMD EPYC).", "r²SCAN optical spectrum in VASP, 4 runs (97 to 103 atoms): 616 to 1,071 s each on 16 vCPUs (AMD EPYC)."]}